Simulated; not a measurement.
{"formula": "Ni5InTe", "space_group": "P4/mmm", "property": "plasma frequency and Fermi velocity", "method": {"name": "r²SCAN", "program": "The DFT code and BoltzTraP2 26.3.1", "known_error": "In our tests on 28 metals, its plasma frequencies missed the measured ones by 13% in the median and were mostly too high, most of all in the magnets Fe and FeSn, at 1.7 and 2.6 times the measured."}, "notes": ["BoltzTraP2 interpolated the bands from 495 irreducible k-points. The sums over the Fermi surface are at 300 K, without spin–orbit coupling. The plasma frequency is Drude's, unscreened. All electrons are taken to have one mean free path λ, which isn't calculated. Correlations that make electrons heavier are left out."], "values": {"plasma_frequency_eV": 3.53, "rms_fermi_velocity_1e5_m_per_s": 3.3, "resistivity_times_mean_free_path_1e-16_ohm_m2": 14.2, "lowest_plasma_frequency_eV": 3.28, "highest_plasma_frequency_eV": 3.98, "resistivity_times_mean_free_path_along_best_axis_1e-16_ohm_m2": 12.0, "resistivity_times_mean_free_path_along_worst_axis_1e-16_ohm_m2": 15.7}, "structure": {"cell": {"a": 3.731, "c": 7.025}, "sites": [["Ni", "1a", 0, 0, 0], ["Ni", "4i", 0, 0.5, 0.2592], ["In", "1c", 0.5, 0.5, 0], ["Te", "1b", 0, 0, 0.5]], "relaxed_in": "r²SCAN", "starting_structure": "a calculated one from the Alexandria database"}, "ground_state": {"method": "r²SCAN", "program": "dft", "energy_above_hull_meV_per_atom": 113, "magnetic_order": "none"}, "notes_on_the_results": {"notes": ["The plasma frequency is 3.28 eV in the ab plane and 3.98 along c, with a root mean square of 3.53. On their own k-mesh, these sums have 0.61 states per eV and atom at the Fermi level.", "The resistivity times λ is 15.7 × 10⁻¹⁶ Ω m² in the ab plane and 12.0 along c, with a harmonic mean of 14.2."]}, "run_times": {"this_property": ["r²SCAN single point with band energies, 2 runs (7 atoms, 432 k-points): 17 s (bands at 90 k-points) and 24 s (bands at 196 k-points) on 4 vCPUs (AMD EPYC).", "r²SCAN single point with band energies, 3 runs (7 atoms, 432 k-points): from 8 s to 17 s (both of those: bands at 320 k-points) on 16 vCPUs (AMD EPYC), summing to 38 s.", "BoltzTraP2, band interpolation and Boltzmann transport, 3 runs (7 atoms, 7 bands): from 5 s (90 irreducible k-points) to 7 s (495 irreducible k-points) on 4 vCPUs (Intel Xeon), summing to 17 s.", "Together these used 14 vCPU-minutes."]}}